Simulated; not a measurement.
{"material": "NiAl(110) on Ti-ended Ti₂SnC(0001) (211 MAX structure)", "family": "metal films on conducting carbides and nitrides", "design": {"metal": "NiAl(110)", "substrate": "Ti2SnC(0001):Ti"}, "interface": "NiAl(110) on Ti-ended Ti₂SnC(0001) (211 MAX structure)", "metal_structure": "caesium chloride", "model": "A clean film on a clean face, at 0 K. It is strained to a common cell with at least six of its atoms to a layer, and never to a smaller one or a multiple of that, even where the two lattices match, so it usually meets the face at many different sites. The work of adhesion is the work to part them, or twice the metal's surface energy if that is less. The contact angle follows from it by the Young–Dupré equation.", "method": "r²SCAN+rVV10 with PAW at 450 eV, in the DFT code. The learned potential PET-MAD searched for the face's reconstruction and the film's placing, and DFT relaxed the lowest that it found, with the ceramic's lower half held and the film's outer layers rigid. There is no dipole correction. Each material's crystal and surface energy, and an insulator's band edges, were calculated once beforehand, and aren't among this design's timed runs.", "check_against_measurements": {"summary": "The work of adhesion was compared with published wetting, mostly read at second hand (Samsonov 1980, Xiao 1996, Nicholas 1998, Frage 2002, and others). Nearly all is of liquid drops, whose works were divided by 0.78, the median ratio of the liquids' measured tensions to the calculated surface energies. Only six pairs on these crystals were scored, too few for a verdict. Changes between Ag, Cu, Co and Ni on TiN were 0.89 J/m² off, against 1.68 for predicting none. The one change of substrate was 2.7 J/m² off, against a single doubtful angle for Co on ZrN, so the least change is supported only for a change of metal. On TiN and TiC, Ag, Cu, Co and Sn came out 0.5 to 1.2 J/m² too high. Pairs that reacted in the laboratory or were disputed were left out, though some are allowed here, such as Co on TiC. The angle was not scored, and the height is unchecked. Those six are all on the rock salt structure. Two that were found later, Cu on Mo₂C and Ag on Ti₂SnC, were missed by 0.1 and 0.2 J/m². The second was calculated to wet fully, so its value is just twice silver's surface energy. The other structures are unchecked, as are films of Sb, Bi and compounds.", "properties": {"work of adhesion": {"bar": "missed, with an error in a change of 1.30 J/m² where at most 0.45 was allowed, on 4 independent changes where 8 were needed", "least_change_taken_as_resolved": "1.5 J/m²"}}}, "warnings": ["This face's ending names its highest atoms, or an ionic crystal's highest cation, which needn't make up its whole outer plane.", "The film is perfectly ordered, and none of its elements is let gather at a face. Its contact angle is only formal."], "caution": "Some of these results are doubtful; see the notes after them.", "work_of_adhesion_J_per_m2": 4.0, "work_to_part_J_per_m2": 4.04, "work_to_part_before_sides_relax_J_per_m2": 4.26, "work_to_part_by_PET_MAD_J_per_m2": 3.66, "given_back_as_sides_relax_J_per_m2": {"film": 0.19, "ceramic": 0.04}, "contact_angle_degrees": 0, "metal_surface_energy_J_per_m2": 2.0, "ceramic_surface_energy_mean_of_both_faces_J_per_m2": 2.21, "first_layer_above_highest_ceramic_atom_angstrom": 2.3, "first_layer_to_nearest_ceramic_atom": {"Al–Ti": {"least_angstrom": 2.75, "mean_angstrom": 2.8, "film_atoms": 4, "film_atoms_near_the_least": 4, "near_means_within_angstrom": 0.35}, "Al–C": {"least_angstrom": 3.47, "mean_angstrom": 3.61, "film_atoms": 4, "film_atoms_near_the_least": 4, "near_means_within_angstrom": 0.35}, "Al–Sn": {"least_angstrom": 7.01, "mean_angstrom": 7.05, "film_atoms": 4, "film_atoms_near_the_least": 4, "near_means_within_angstrom": 0.35}, "Ni–Ti": {"least_angstrom": 2.46, "mean_angstrom": 2.52, "film_atoms": 4, "film_atoms_near_the_least": 4, "near_means_within_angstrom": 0.35}, "Ni–C": {"least_angstrom": 3.51, "mean_angstrom": 3.68, "film_atoms": 4, "film_atoms_near_the_least": 3, "near_means_within_angstrom": 0.35}, "Ni–Sn": {"least_angstrom": 6.91, "mean_angstrom": 6.97, "film_atoms": 4, "film_atoms_near_the_least": 4, "near_means_within_angstrom": 0.35}}, "in_the_top_angstrom_of_a_cell_of_the_bare_face": "1 Ti", "area_angstrom2": 43.1, "film_principal_strains": [-0.0236, -0.0434], "angle_as_laid_between_film_shortest_in_plane_bond_and_face_shortest_repeat_degrees": 25.3, "k_mesh": [5, 3, 1], "crystals": ["Ti₂SnC is indexed in P63/mmc, with a = 3.156 Å, c = 13.692 Å, as DFT relaxed it. It started from the Materials Project's entry mp-3871, which PET-MAD relaxed first.", "NiAl is indexed in Pm-3m, with a = 2.857 Å, as DFT relaxed it. It started from the Crystallography Open Database's entry 9008802, which PET-MAD relaxed first."], "structure_relaxed_by_PET_MAD": {"cell_angstrom": [[4.734, 2.733, 0.0], [-1.578, 8.2, 0.0], [0.0, 0.0, 31.159]], "elements": ["Ti", "Ti", "Ti", "Ti", "Ti", "C", "C", "C", "C", "C", "Ti", "Ti", "Ti", "Ti", "Ti", "Sn", "Sn", "Sn", "Sn", "Sn", "Ti", "Ti", "Ti", "Ti", "Ti", "C", "C", "C", "C", "C", "Ti", "Ti", "Ti", "Ti", "Ti", "Sn", "Sn", "Sn", "Sn", "Sn", "Al", "Al", "Al", "Al", "Ni", "Ni", "Ni", "Ni", "Al", "Al", "Al", "Al", "Ni", "Ni", "Ni", "Ni", "Al", "Al", "Al", "Al", "Ni", "Ni", "Ni", "Ni", "Al", "Al", "Al", "Al", "Ni", "Ni", "Ni", "Ni"], "positions_angstrom": [[-0.016, 3.628, 17.109], [1.559, 6.38, 17.103], [3.116, 9.116, 17.179], [-0.002, 9.112, 17.087], [3.135, 3.617, 17.158], [-0.027, 5.469, 16.024], [1.572, 8.194, 16.004], [-1.597, 8.188, 16.023], [1.563, 2.735, 15.999], [3.144, 5.446, 16.014], [1.566, 4.554, 14.897], [3.147, 7.288, 14.9], [-0.02, 7.283, 14.904], [1.571, 10.02, 14.899], [-0.016, 1.81, 14.898], [-0.006, 3.635, 12.551], [1.572, 6.37, 12.552], [3.151, 9.101, 12.552], [1.573, 0.902, 12.55], [3.149, 3.636, 12.551], [1.578, 4.556, 10.214], [3.156, 7.289, 10.214], [0.0, 7.289, 10.214], [3.156, 1.822, 10.214], [0.0, 1.822, 10.214], [-0.0, 5.467, 9.098], [1.578, 8.2, 9.098], [4.734, 2.733, 9.098], [1.578, 2.733, 9.098], [3.156, 5.467, 9.098], [0.0, 3.644, 7.999], [1.578, 6.378, 7.999], [3.156, 9.111, 7.999], [1.578, 0.911, 7.999], [3.156, 3.644, 7.999], [1.583, 4.552, 5.5], [3.161, 7.286, 5.5], [0.005, 7.286, 5.5], [1.583, 10.019, 5.5], [0.005, 1.819, 5.5], [3.115, 6.488, 19.473], [5.472, 7.831, 19.475], [3.468, 11.232, 19.469], [5.919, 12.643, 19.443], [2.891, 4.139, 19.574], [5.302, 5.403, 19.436], [3.339, 8.836, 19.63], [5.652, 10.253, 19.414], [4.109, 4.768, 21.573], [6.459, 6.123, 21.566], [4.508, 9.558, 21.584], [2.11, 8.174, 21.575], [6.667, 8.518, 21.572], [4.294, 7.159, 21.579], [2.323, 10.57, 21.583], [4.692, 11.942, 21.543], [3.112, 6.47, 23.639], [5.479, 7.837, 23.639], [3.506, 11.254, 23.639], [5.873, 12.62, 23.639], [2.914, 4.079, 23.639], [5.281, 5.446, 23.639], [3.309, 8.862, 23.639], [5.676, 10.229, 23.639], [4.098, 4.762, 25.66], [6.465, 6.129, 25.66], [4.492, 9.545, 25.66], [2.125, 8.179, 25.66], [6.662, 8.52, 25.66], [4.295, 7.154, 25.66], [2.322, 10.57, 25.66], [4.69, 11.937, 25.66]]}, "structure_relaxed_by_DFT": {"cell_angstrom": [[4.734, 2.733, 0.0], [-1.578, 8.2, 0.0], [0.0, 0.0, 31.159]], "elements": ["Ti", "Ti", "Ti", "Ti", "Ti", "C", "C", "C", "C", "C", "Ti", "Ti", "Ti", "Ti", "Ti", "Sn", "Sn", "Sn", "Sn", "Sn", "Ti", "Ti", "Ti", "Ti", "Ti", "C", "C", "C", "C", "C", "Ti", "Ti", "Ti", "Ti", "Ti", "Sn", "Sn", "Sn", "Sn", "Sn", "Al", "Al", "Al", "Al", "Ni", "Ni", "Ni", "Ni", "Al", "Al", "Al", "Al", "Ni", "Ni", "Ni", "Ni", "Al", "Al", "Al", "Al", "Ni", "Ni", "Ni", "Ni", "Al", "Al", "Al", "Al", "Ni", "Ni", "Ni", "Ni"], "positions_angstrom": [[-0.002, 3.624, 17.085], [1.569, 6.388, 17.076], [3.121, 9.12, 17.139], [0.009, 9.112, 17.041], [3.15, 3.608, 17.115], [-0.009, 5.469, 15.99], [1.575, 8.192, 15.955], [-1.578, 8.198, 15.976], [1.568, 2.734, 15.952], [3.154, 5.453, 15.978], [1.583, 4.556, 14.868], [3.162, 7.297, 14.872], [-0.015, 7.275, 14.864], [1.588, 10.024, 14.858], [-0.014, 1.817, 14.857], [-0.006, 3.643, 12.536], [1.574, 6.374, 12.536], [3.151, 9.104, 12.534], [1.573, 0.907, 12.535], [3.148, 3.64, 12.533], [1.578, 4.556, 10.214], [3.156, 7.289, 10.214], [0.0, 7.289, 10.214], [3.156, 1.822, 10.214], [0.0, 1.822, 10.214], [-0.0, 5.467, 9.098], [1.578, 8.2, 9.098], [4.734, 2.733, 9.098], [1.578, 2.733, 9.098], [3.156, 5.467, 9.098], [0.0, 3.644, 7.999], [1.578, 6.378, 7.999], [3.156, 9.111, 7.999], [1.578, 0.911, 7.999], [3.156, 3.644, 7.999], [1.583, 4.552, 5.5], [3.161, 7.286, 5.5], [0.005, 7.286, 5.5], [1.583, 10.019, 5.5], [0.005, 1.819, 5.5], [3.117, 6.496, 19.446], [5.474, 7.828, 19.453], [3.467, 11.231, 19.421], [5.926, 12.645, 19.392], [2.884, 4.157, 19.499], [5.309, 5.382, 19.352], [3.349, 8.828, 19.571], [5.643, 10.261, 19.338], [4.111, 4.769, 21.503], [6.461, 6.124, 21.496], [4.509, 9.561, 21.521], [2.111, 8.178, 21.51], [6.668, 8.521, 21.532], [4.296, 7.161, 21.544], [2.323, 10.574, 21.527], [4.693, 11.944, 21.487], [3.114, 6.474, 23.587], [5.481, 7.841, 23.587], [3.508, 11.257, 23.587], [5.876, 12.624, 23.587], [2.917, 4.082, 23.587], [5.284, 5.449, 23.587], [3.311, 8.866, 23.587], [5.678, 10.232, 23.587], [4.1, 4.766, 25.607], [6.467, 6.132, 25.607], [4.495, 9.549, 25.607], [2.128, 8.182, 25.607], [6.665, 8.524, 25.607], [4.298, 7.157, 25.607], [2.325, 10.574, 25.607], [4.692, 11.94, 25.607]]}, "work_of_adhesion_is_capped": "The calculated work to part is larger than the metal's own work of cohesion, so the work of adhesion is the latter. The work to part is the interface's, and a margin of under about 0.1 J/m² doesn't settle which would break first.", "notes_on_the_results": {"known_limit": "The work to part is the strained film's, while the metal's surface energy is the unstrained one. The contact angle, the cap on the work of adhesion and any interface energy therefore mix the two, and may be biased where the strain changes the film's area by over 5%, as it does in this cell. The size of that bias wasn't calculated. "}, "run_times": ["search of a film's placings with PET-MAD (72 atoms): 67 s on 16 vCPUs (AMD EPYC).", "r²SCAN+rVV10 relaxation of a slab, 5 runs (32 to 72 atoms): 70 to 249 s each on 16 vCPUs (AMD EPYC, Intel Xeon)."]}